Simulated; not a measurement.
{"formula": "Sr5InAl2", "space_group": "I4/mcm", "property": "plasma frequency and Fermi velocity", "method": {"name": "r²SCAN", "program": "The DFT code and BoltzTraP2 26.3.1", "known_error": "In our tests on 28 metals, its plasma frequencies missed the measured ones by 13% in the median and were mostly too high, most of all in the magnets Fe and FeSn, at 1.7 and 2.6 times the measured."}, "notes": ["BoltzTraP2 interpolated the bands from 288 irreducible k-points. The sums over the Fermi surface are at 300 K, without spin–orbit coupling. The plasma frequency is Drude's, unscreened. All electrons are taken to have one mean free path λ, which isn't calculated. Correlations that make electrons heavier are left out.", "These are the figures of the magnetic order that is given, and can change much with that order."], "caution": "The crystal's structure or ground state is in some doubt; see the notes after the results.", "structure": {"cell": {"a": 8.619, "c": 16.52}, "sites": [["Sr", "4c", 0, 0, 0], ["Sr", "16l", 0.1781, 0.6781, 0.1433], ["In", "4a", 0, 0, 0.25], ["Al", "8h", 0.3957, 0.8957, 0]], "relaxed_in": "r²SCAN", "starting_structure": "a calculated one from the Alexandria database"}, "values": {"plasma_frequency_eV": 1.71, "rms_fermi_velocity_1e5_m_per_s": 2.65, "resistivity_times_mean_free_path_1e-16_ohm_m2": 47.9, "lowest_plasma_frequency_eV": 1.56, "highest_plasma_frequency_eV": 1.78, "resistivity_times_mean_free_path_along_best_axis_1e-16_ohm_m2": 45.6, "resistivity_times_mean_free_path_along_worst_axis_1e-16_ohm_m2": 53.1, "spin_polarisation_of_current_percent": 27}, "ground_state": {"method": "r²SCAN", "program": "dft", "energy_above_hull_meV_per_atom": 23, "magnetic_order": "ferromagnetic", "kind_of_order_is_decided_in_this_method": false}, "notes_on_the_results": {"notes": ["The plasma frequency is 1.78 eV in the ab plane and 1.56 along c, with a root mean square of 1.71.", "The resistivity times λ is 45.6 × 10⁻¹⁶ Ω m² in the ab plane and 53.1 along c, with a harmonic mean of 47.9.", "The mean plasma frequency is 1.36 eV for the majority spin and 1.03 eV for the minority spin, which add in squares. In these sums the two spins have 0.43 and 0.18 states per eV and atom, with root-mean-square velocities of 2.51 and 2.96 × 10⁵ m/s. With one relaxation time, the current's spin polarisation is 27%, in favour of the majority spin.", "The remaining notes are on the crystal's structure and ground state.", "DFT often gives a metal weak moments that the real one lacks, so this one's may not be real."]}, "run_times": {"this_property": ["r²SCAN single point with band energies, 7 runs (16 atoms, 147 k-points, spin-polarised): from 28 s (bands at 20 k-points) to 1.9 min (bands at 320 k-points) on 16 vCPUs (AMD EPYC), summing to 8.3 min.", "BoltzTraP2, band interpolation and Boltzmann transport, 4 runs (16 atoms, 21 bands): from 5 s (46 irreducible k-points) to 6 s (288 irreducible k-points) on 4 vCPUs (AMD EPYC), summing to 23 s.", "Together these used 2.2 vCPU-hours."]}}